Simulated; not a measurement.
{"formula": "Na3U2NpS6", "space_group": "C2/m", "property": "Bader charges", "method": {"name": "r²SCAN, with Bader's analysis of the density", "program": "our DFT code", "known_error": "In our tests on over 100 crystals, our DFT code's and VASP's mean charges of an element differed by 0.01 e in the median, and by about 0.3 e at most, in perchlorates, where our DFT code's match a calculation with all the electrons."}, "notes": ["A Bader charge is not an oxidation state: in a salt it's usually smaller, and in an alloy it also counts how the atoms share the space.", "Our own script averages the atoms' charges, and gives any maximum of the density on a bond between two like atoms of a non-metal or metalloid to those atoms.", "Electrons between the atoms, as in an electride, count as an atom's unless the density has a maximum there.", "The values leave out spin–orbit coupling.", "The remaining notes are on the crystal's structure and ground state.", "A partly filled 5f shell has several states in r²SCAN, and a calculation can end in one that is up to 0.1 eV per atom above the lowest, with another gap and another ranking of the magnetic orders.", "The ground state's moments on uranium and neptunium are the spins alone, without the orbital moments that spin–orbit coupling brings. The real moments on uranium and neptunium, and their order, may be quite different, or they may vanish.", "r²SCAN puts the filled 5f levels of uranium and neptunium too high and the empty ones too low, which can close a gap.", "r²SCAN can give a metal moments that are too large, or that the real one lacks, and can choose the wrong order."], "caution": "The crystal's structure or ground state is in some doubt; see the notes after the results.", "values": {"mean_charges_e": {"Na": 0.87, "U": 1.91, "Np": 1.84, "S": -1.38}, "mean_basin_volumes_Å3": {"Na": 9.5, "U": 21.3, "Np": 21.2, "S": 32.4}}, "structure": {"cell": {"a": 17.782, "b": 4.06, "c": 8.172, "beta": 103.71}, "sites": [["Na", "2a", 0, 0, 0], ["Na", "4i", 0.3337, 0, 0.6653], ["U", "4i", 0.3333, 0, 0.1666], ["Np", "2c", 0, 0, 0.5], ["S", "4i", 0.164, 0, 0.5925], ["S", "4i", 0.17, 0, 0.0758], ["S", "4i", 0.4962, 0, 0.2578]], "relaxed_in": "r²SCAN", "starting_structure": "a calculated one from the Alexandria database"}, "ground_state": {"method": "r²SCAN", "program": "our DFT code", "energy_above_hull_meV_per_atom": 1, "magnetic_order": "antiferromagnetic", "kind_of_order_is_decided_in_this_method": false}, "notes_on_the_results": {"notes": ["The remaining notes are on the crystal's structure and ground state.", "The magnetic order is undecided, since the lowest states are too close to rank with confidence.", "The ground state's bands, in r²SCAN, touch or overlap only slightly, and that functional can close a real gap.", "Spin–orbit coupling takes the ground state's density of states at the Fermi level from 0.09 to 0.12 per eV per atom."]}, "run_times": {"this_property": ["Our DFT code, r²SCAN single point with Bader charges (24 atoms, 144 k-points, spin-polarised): 28 min on 16 vCPUs (Intel Xeon)."]}}